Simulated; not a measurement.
{"formula": "Ni6B2P", "space_group": "Immm", "property": "plasma frequency and Fermi velocity", "method": {"name": "r²SCAN", "program": "The DFT code and BoltzTraP2 26.3.1", "known_error": "In our tests on 28 metals, its plasma frequencies missed the measured ones by 13% in the median and were mostly too high, most of all in the magnets Fe and FeSn, at 1.7 and 2.6 times the measured."}, "notes": ["BoltzTraP2 interpolated the bands from 1530 irreducible k-points. The sums over the Fermi surface are at 300 K, without spin–orbit coupling. The plasma frequency is Drude's, unscreened. All electrons are taken to have one mean free path λ, which isn't calculated. Correlations that make electrons heavier are left out."], "values": {"plasma_frequency_eV": 3.53, "rms_fermi_velocity_1e5_m_per_s": 3.08, "resistivity_times_mean_free_path_1e-16_ohm_m2": 12.9, "lowest_plasma_frequency_eV": 3.16, "highest_plasma_frequency_eV": 3.84, "resistivity_times_mean_free_path_along_best_axis_1e-16_ohm_m2": 10.9, "resistivity_times_mean_free_path_along_worst_axis_1e-16_ohm_m2": 16.4}, "structure": {"cell": {"a": 6.611, "b": 6.73, "c": 7.518}, "sites": [["Ni", "8l", 0, 0.3106, 0.2405], ["Ni", "8m", 0.1873, 0, 0.1696], ["Ni", "8n", 0.2903, 0.3144, 0], ["B", "4g", 0, 0.1552, 0], ["B", "4i", 0, 0, 0.3786], ["P", "2b", 0, 0.5, 0.5], ["P", "2d", 0.5, 0, 0.5]], "relaxed_in": "r²SCAN", "starting_structure": "a calculated one from the Alexandria database"}, "ground_state": {"method": "r²SCAN", "program": "dft", "energy_above_hull_meV_per_atom": 72, "magnetic_order": "none"}, "notes_on_the_results": {"notes": ["The plasma frequency is 3.84 eV along b, 3.55 along c and 3.16 along a, with a root mean square of 3.53. On their own k-mesh, these sums have 0.47 states per eV and atom at the Fermi level.", "The resistivity times λ is 10.9 × 10⁻¹⁶ Ω m² along b, 12.6 along c and 16.4 along a, with a harmonic mean of 12.9."]}, "run_times": {"this_property": ["r²SCAN single point with band energies, 9 runs (18 atoms, 288 k-points): from 13 s (bands at 77 k-points) to 58 s (bands at 320 k-points) on 16 vCPUs, summing to 4.8 min.", "BoltzTraP2, band interpolation and Boltzmann transport, 4 runs (18 atoms, 9 bands): from 4 s (77 irreducible k-points) to 13 s (1,530 irreducible k-points) on 4 vCPUs (Intel Xeon), summing to 26 s.", "Together these used 79 vCPU-minutes."]}}